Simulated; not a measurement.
{"formula": "Eu2Os3B5", "space_group": "C2", "property": "plasma frequency and Fermi velocity", "method": {"name": "r²SCAN", "program": "The DFT code and BoltzTraP2 26.3.1", "known_error": "In our tests on 28 metals, its plasma frequencies missed the measured ones by 13% in the median and were mostly too high, most of all in the magnets Fe and FeSn, at 1.7 and 2.6 times the measured."}, "notes": ["BoltzTraP2 interpolated the bands from 614 irreducible k-points. The sums over the Fermi surface are at 300 K, without spin–orbit coupling. The plasma frequency is Drude's, unscreened. All electrons are taken to have one mean free path λ, which isn't calculated. Correlations that make electrons heavier are left out.", "These are the figures of the magnetic order that is given, and can change much with that order.", "The remaining notes are on the crystal's structure and ground state.", "r²SCAN puts Eu's filled 4f levels too high, which narrows the gap of a compound of divalent Eu or closes it, and its volume can be 5% too small. It also binds trivalent Eu too weakly, by about 0.6 eV for each Eu atom beyond its usual error, in our test against measurement.", "r²SCAN can choose the wrong magnetic order in a metal."], "structure": {"cell": {"a": 10.685, "b": 4.059, "c": 8.054, "beta": 125.23}, "sites": [["Eu", "4c", 0.165, 0, 0.7648], ["Os", "2a", 0, 0.2157, 0], ["Os", "4c", 0.1326, 0.4848, 0.4042], ["B", "2b", 0, 0.4946, 0.5], ["B", "4c", 0.0259, 0.7223, 0.12], ["B", "4c", 0.1456, 0.0011, 0.3129]], "relaxed_in": "r²SCAN", "starting_structure": "a measured one from the Crystallography Open Database"}, "values": {"plasma_frequency_eV": 1.48, "rms_fermi_velocity_1e5_m_per_s": 1.43, "resistivity_times_mean_free_path_1e-16_ohm_m2": 35.6, "lowest_plasma_frequency_eV": 1.1, "highest_plasma_frequency_eV": 1.69, "resistivity_times_mean_free_path_along_best_axis_1e-16_ohm_m2": 29.0, "resistivity_times_mean_free_path_along_worst_axis_1e-16_ohm_m2": 50.3}, "ground_state": {"method": "r²SCAN", "program": "dft", "energy_above_hull_meV_per_atom": 0, "magnetic_order": "antiferromagnetic"}, "notes_on_the_results": {"notes": ["The plasma frequency is 1.69 eV at 5° from a, 1.58 along b and 1.10 at 5° from the normal to the ab plane, with a root mean square of 1.48. On their own k-mesh, these sums have 0.59 states per eV and atom at the Fermi level.", "The resistivity times λ is 29.0 × 10⁻¹⁶ Ω m² at 7° from a, 33.6 along b and 50.3 at 7° from the normal to the ab plane, with a harmonic mean of 35.6.", "The remaining notes are on the crystal's structure and ground state.", "Spin–orbit coupling takes the ground state's density of states at the Fermi level from 0.57 to 0.70 per eV per atom."]}, "run_times": {"this_property": ["r²SCAN single point with band energies, 6 runs (20 atoms, 288 k-points, spin-polarised): from 57 s (bands at 82 k-points) to 2.4 min (bands at 320 k-points) on 16 vCPUs (AMD EPYC), summing to 11 min.", "BoltzTraP2, band interpolation and Boltzmann transport, 3 runs (20 atoms): from 5 s (30 bands, 82 irreducible k-points) to 8 s (32 bands, 614 irreducible k-points) on 4 vCPUs (AMD EPYC), summing to 18 s.", "Together these used 3.0 vCPU-hours."]}}